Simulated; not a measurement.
{"step": "Al(CH3CH(CH2)CH3)F2* → AlF2* + CH3CH(CH2)CH3*", "abbreviations": {"CH3CH(CH2)CH3": "isobutyl, C4H9"}, "face": "D0₂₃-ZrAl₃(110)", "about": "Part of a network of reactions for the thermal atomic layer deposition of ZrAl3 on itself. The slab was cut from the crystal at rev-vdW-DF2's lattice (a = 4.007, c = 17.296 Å), and is 8.6 Å thick, with its lowest 57% of atoms held and Al outermost. In rev-vdW-DF2 it had the lowest surface energy of 26 endings of 5 low-index faces that aren't polar, each in its smallest cell, at chemical potentials midway between those of the film's equilibria with its two neighbouring solids. In rev-vdW-DF2's tests of this slab with Cl, CO and an adatom, a finer k-mesh than the energies' moved an energy of adsorption by up to 0.03 eV (1.9%), a wider cell (where the site was the same) by 0.01 eV (0.7%), and more held layers by 0.05 eV (3.6%), where the percentages are of those energies' mean size. The film is taken to be this form of the crystal, though it may grow in another, or be amorphous.", "method": "Plane-wave PAW DFT in our DFT code. rev-vdW-DF2 made the structures and vibrations, from starts that learned potentials proposed, and r²SCAN+rVV10, optB88-vdW and RPBE are single points on those structures. optB88-vdW is close kin to rev-vdW-DF2, so their agreement shows little, and RPBE has no dispersion, so it binds large fragments too weakly. A star marks what is adsorbed. Each fragment is alone in its cell on a clean face, where a film that grows is crowded and rough. Energies are electronic, with no zero-point energy unless they say so. The slab is Al66Zr18, with its lowest 48 atoms held, in a cell of 1.47 nm² by 27.5 Å, with a dipole correction. Its k-mesh is 2×2 shifted for structures and 3×3 shifted for energies, which are extrapolated from a Gaussian smearing of 0.2 eV. Each energy had a search for lower electronic states. rev-vdW-DF2's also tested for a magnet, and the other methods have spin only where it found one. Wavenumbers are with the slab held still, so by the reduced mass the stretch of a bond to one of its atoms is too low, by up to about half where that atom is much the lighter. Reactants and products are each at their lowest found, and apart, from runs that aren't among those timed here. Free molecules and solids were relaxed in rev-vdW-DF2 too, in cells and meshes of their own, and each method has one cutoff for them and the slab. Atoms count as bonded within 1.22 times the sum of their covalent radii plus 0.1 Å, and hollows of different stacking aren't told apart.", "search": "The learned potential PET-MAD began 18 scans and 40 guesses with the bonds half made, and refined the lowest, which it also tried at 24 other places. Another learned potential climbed from 32 copies of the lowest tops. DFT tried 4 of the lowest paths, and a lower one may exist. Moves between sites and conformers are taken to be faster than the step. One calculator jumped between all these structures, which is the likely cause of any warning on its trajectory's energy.", "known_errors": ["Against 15 barriers of small molecules on Ru, Rh, Ir and NiAl, derived from measurements (three are those of functionals that match molecular beams, one of them RPBE), the mean absolute error was 0.41 eV (46% of the mean size) in rev-vdW-DF2, 0.50 (55%) in r²SCAN+rVV10, 0.35 (39%) in optB88-vdW and 0.16 (18%) in RPBE. On average rev-vdW-DF2 put the 7 from the gas 0.56 eV (77%) too low, the 5 splittings on the surface 0.29 eV (31%) too low and the 3 recombinations 0.28 eV (22%) too high. In rev-vdW-DF2, 29 differences between them of over 0.2 eV (0.87 on average) were 58% off, and 86% had the right sign. So rev-vdW-DF2 missed our pass mark (0.2 eV and 25%, with differences under 50% off and 85% right in sign). RPBE met it. Trends between faces are barely tested. No measured case had a halogen, a precursor or a large ligand, or was on Mo or a silicide.", "In all 26 whole reactions that were checked against tabulated enthalpies (of metal halides, carbonyls and RuO₄), all four methods put the way from the gaseous precursor to the film too far uphill, by a mean 1.6 to 1.9 eV a molecule (47% to 57% of the mean size). Their spread doesn't show this error, and how it's shared among the steps is unknown.", "A random 162 steps were searched again on PET-MAD alone, about three times as hard and from another seed. In rev-vdW-DF2 its top was over 0.1 eV lower (about 14% of a typical barrier) in 24, and that much higher in 11. Only 10 of the lower ones were converged saddles that lead to the products, and those were at most 0.5 eV lower.", "As a test of the program alone, VASP made r²SCAN+rVV10 single points on the same structures for 1099 steps of smaller fragments without spin. Its barriers differed from our DFT code's by a mean 0.004 eV (0.6% of their mean size), and by at most 0.03."], "outcome": "The top is a saddle that was converged on DFT's forces, with a negative curvature along its mode. DFT relaxations from its two sides gave the structures before and after it. Those could stop at 0.05 eV/Å, so either may be a shelf and no true minimum.", "top_above_the_reactants_eV": {"rev-vdW-DF2": 0.57, "r²SCAN+rVV10": 0.58, "optB88-vdW": 0.6, "RPBE": 0.56, "range": "0.04 eV, 7% of their mean size (0.03 eV without RPBE)"}, "top_above_the_free_molecule_eV": {"rev-vdW-DF2": -1.59, "r²SCAN+rVV10": -1.83, "optB88-vdW": -1.61, "RPBE": -0.7, "range": "1.13 eV, 79% of their mean size (0.24 eV without RPBE)", "signs": "agree"}, "reaction_energy_eV": {"rev-vdW-DF2": 0.47, "r²SCAN+rVV10": 0.59, "optB88-vdW": 0.49, "RPBE": 0.37, "range": "0.22 eV, 46% of their mean size (0.12 eV without RPBE)", "signs": "agree"}, "rates": {"about": "By transition-state theory, at kT/h over the highest in free energy of the top and the two sides, with no tunnelling, diffusion or count of equivalent paths. Where two fragments meet, a constant is per site, and is to be multiplied by both coverages. The adsorbate's atoms vibrate harmonically on a rigid slab, with imaginary modes and those under 50 cm⁻¹ raised to that, which understates the entropy of what is loosely bound.", "°C": [200, 300, 400], "forward": {"rev-vdW-DF2_zero_point_change_to_the_top_eV": 0.0, "rev-vdW-DF2_prefactor_over_the_top_at_300_°C_per_s": "6.4e+12", "log10_rate_constant_per_s": {"rev-vdW-DF2": [6.7, 7.8, 8.6], "r²SCAN+rVV10": [6.6, 7.7, 8.5], "optB88-vdW": [6.4, 7.6, 8.4], "RPBE": [6.8, 7.9, 8.7], "range": [0.4, 0.3, 0.3], "range_without_RPBE": [0.3, 0.2, 0.2]}}, "backward": {"rev-vdW-DF2_zero_point_change_to_the_top_eV": 0.02, "rev-vdW-DF2_prefactor_over_the_top_at_300_°C_per_s": "9.8e+11", "log10_rate_constant_per_s": {"rev-vdW-DF2": [10.7, 10.9, 11.1], "r²SCAN+rVV10": [11.9, 11.9, 11.9], "optB88-vdW": [10.7, 10.9, 11.1], "RPBE": [9.8, 10.2, 10.4], "range": [2.1, 1.7, 1.5], "range_without_RPBE": [1.2, 1.0, 0.8]}}, "from_the_gas": {"about": "Of an ideal gas that is trapped at every collision, and then either leaves or takes this step, on 15 sites a nm².", "collisions_per_site_and_s_at_10_Pa": [7300.0, 6600.0, 6100.0], "log10_chance_per_collision": {"rev-vdW-DF2": [0.0, 0.0, 0.0], "r²SCAN+rVV10": [0.0, 0.0, 0.0], "optB88-vdW": [0.0, 0.0, 0.0], "RPBE": [0.0, -0.1, -0.5], "range": [0.0, 0.1, 0.5], "range_without_RPBE": [0.0, 0.0, 0.0]}}}, "in_rev-vdW-DF2": {"apart": {"Al(CH3CH(CH2)CH3)F2*": "Al to 2 Al and 1 Zr; F to 1 Al (×2)", "AlF2*": "Al to 4 Al and 1 Zr; F to 1 Al", "CH3CH(CH2)CH3*": "C to 1 Al"}, "along_the_path": {"before": {"eV_against_the_top_on_the_structures_mesh": -0.02, "parting_Al1–C2_Å": 2.12, "bonded": "Al to 3 Al and 1 Zr; C to 1 Al; F to 1 Al"}, "top": {"eV_against_the_top_on_the_structures_mesh": 0.0, "parting_Al1–C2_Å": 2.5, "bonded": "Al to 4 Al and 1 Zr; C to 1 Al; F to 1 Al"}, "after": {"eV_against_the_top_on_the_structures_mesh": -0.11, "parting_Al1–C2_Å": 3.32, "bonded": "Al to 4 Al and 1 Zr; C to 1 Al; F to 1 Al"}}, "at_the_top": {"bonds_to_the_slab_Å": {"Al1–Al(s)": [2.68, 2.87, 3.09, 3.16], "Al1–Zr(s)": [2.81], "C2–Al(s)": [2.13], "F16–Al(s)": [1.91]}, "own_bonds_Å": {"Al1–C2": 2.5, "C2–C5": 1.55, "C5–C7": 1.53, "C5–C11": 1.53, "Al1–F15": 1.68, "Al1–F16": 1.85}, "bader_charge_e": -1.27, "bader_charges_e": {"Al1": 1.34, "C2": -0.79, "C5": 0.08, "C7": 0.03, "C11": 0.01, "F15": -0.88, "F16": -0.97}, "work_function_eV": {"clean": 4.21, "with_it": 4.33}, "d_band_centre_of_the_bonded_atoms_when_clean_eV": 1.24, "largest_move_of_a_slab_atom_Å": 0.22, "wavenumbers_cm-1": "87i 48 51 62 96 102 140 146 162 201 225 234 252 281 333 374 397 462 502 590 759 798 903 919 944 980 1047 1143 1155 1187 1295 1336 1340 1362 1375 1429 1436 1446 1453 2848 2895 2912 2920 2926 2956 2985 2990 3005", "structure_Å": "Al1 0.00 0.00 1.29; C2 2.19 -0.61 2.33; H3 1.57 -1.45 2.69; H4 3.22 -1.03 2.36; C5 2.17 0.54 3.37; H6 1.16 0.98 3.44; C7 2.50 -0.02 4.76; H8 1.78 -0.81 5.04; H9 3.51 -0.46 4.77; H10 2.45 0.77 5.53; C11 3.13 1.67 3.00; H12 3.16 2.44 3.79; H13 4.16 1.28 2.89; H14 2.84 2.16 2.06; F15 -0.79 -0.68 2.61; F16 -0.23 1.80 1.61; Zr(s) -0.09 -0.26 -1.50; Al(s) 2.36 -0.67 0.21; Al(s) 0.40 -2.75 -0.05; Al(s) -2.69 0.28 -0.35; Al(s) -0.63 2.39 -0.16"}}, "notes": ["No barrier was sought between the gas and its adsorbed state."], "run_times": ["a search for a fragment's poses with the learned potential PET-MAD (100 atoms): 997 s on 16 vCPUs (Intel Xeon).", "a search for a step's saddles with the learned potential PET-MAD (100 atoms): 1,479 s on 16 vCPUs (Intel Xeon).", "rev-vdW-DF2 search for a saddle and its ends in our DFT code, with the learned potential PET-MAD choosing the steps, 2 runs (100 atoms): 279 to 858 s each on 16 vCPUs (Intel Xeon).", "rev-vdW-DF2 relaxation of a slab in our DFT code (84 atoms): 34 s on 16 vCPUs (Intel Xeon).", "rev-vdW-DF2 single point on a slab in our DFT code, with a search for lower electronic states, 3 runs (84 to 100 atoms): 20 to 545 s each on 16 vCPUs (AMD EPYC, Intel Xeon).", "r²SCAN+rVV10 single point on a slab in our DFT code, with a search for lower electronic states, 2 runs (84 to 100 atoms): 112 to 253 s each on 16 vCPUs (AMD EPYC, Intel Xeon).", "optB88-vdW single point on a slab in our DFT code, with a search for lower electronic states, 2 runs (84 to 100 atoms): 71 to 142 s each on 16 vCPUs (AMD EPYC, Intel Xeon).", "RPBE single point on a slab in our DFT code, with a search for lower electronic states, 2 runs (84 to 100 atoms): 30 to 73 s each on 16 vCPUs (AMD EPYC, Intel Xeon).", "searches for saddles and their ends with a learned potential, and not DFT (100 atoms): 25 s on one shared H100.", "rev-vdW-DF2 force constants of an adsorbate by finite differences in our DFT code, 3 runs (100 atoms): 395 to 701 s each on 16 vCPUs (AMD EPYC, Intel Xeon)."]}